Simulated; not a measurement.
{"formula": "Ti2FeGe2", "space_group": "C2/m", "property": "electric field gradients and quadrupole couplings", "method": {"name": "r²SCAN", "program": "dft", "known_error": "In our tests on 74 crystals, none a known magnet or with a U, 83 quadrupole couplings lay typically 10% from the measured ones, but small ones can be far off, and in four salts with nearly degenerate d orbitals Fe's Mössbauer splittings were mostly 1.6 to 3 times too large."}, "notes": ["The gradients are for atoms at rest. Vzz is the tensor's principal value of largest size. A coupling is the size of eQVzz/h, for the isotope's tabulated quadrupole moment Q (Stone, IAEA, INDC(NDS)-0833, 2021). A site's number counts its element's sites in the structure's order.", "The gradients are those of the magnetic state, whose order, uneven filling of the orbitals or slight distortion can give a site a gradient or an asymmetry that the structure's symmetry forbids. Where it makes a site's atoms differ, the largest is given. An NQR line leaves out the hyperfine field of that order, which would split it.", "The remaining notes are on the crystal's structure and ground state.", "r²SCAN puts the magnetic metals Cr, Fe and Co too low in energy beside many of their compounds, so one that has been made can seem unstable, most of all where that element is among its competing phases.", "r²SCAN can give a metal moments that are too large, or that the real one lacks, and can choose the wrong order."], "caution": "Some of these results are doubtful; see the notes after them.", "values": {"sites": {"Ti1": {"Vzz_1e21_V_per_m2": -1.12, "asymmetry": 0.78, "Vzz_axis": "at 56° to its shortest bond (to Fe)", "isotope": "49Ti", "quadrupole_coupling_size_MHz": 6.66, "highest_NQR_line_MHz": 1.33}, "Ti2": {"Vzz_1e21_V_per_m2": 2.7, "asymmetry": 0.94, "Vzz_axis": "along b", "isotope": "49Ti", "quadrupole_coupling_size_MHz": 16.1, "highest_NQR_line_MHz": 3.13}, "Fe": {"Vzz_1e21_V_per_m2": 2.76, "asymmetry": 0.47}, "Ge1": {"Vzz_1e21_V_per_m2": 7.25, "asymmetry": 0.89, "isotope": "73Ge", "quadrupole_coupling_size_MHz": 34.4, "highest_NQR_line_MHz": 5.34}, "Ge2": {"Vzz_1e21_V_per_m2": 9.6, "asymmetry": 0.23, "isotope": "73Ge", "quadrupole_coupling_size_MHz": 45.5, "highest_NQR_line_MHz": 7.55}}}, "structure": {"cell": {"a": 9.608, "b": 3.854, "c": 9.207, "beta": 117.35}, "sites": [["Ti", "4i", 0.0154, 0, 0.3353], ["Ti", "4i", 0.1779, 0, 0.0965], ["Fe", "4i", 0.2885, 0, 0.6339], ["Ge", "4i", 0.355, 0, 0.4121], ["Ge", "4i", 0.469, 0, 0.1199]], "relaxed_in": "r²SCAN", "starting_structure": "a calculated one from the Alexandria database"}, "ground_state": {"method": "r²SCAN", "program": "dft", "energy_above_hull_meV_per_atom": 102, "magnetic_order": "antiferromagnetic"}, "notes_on_the_results": {"notes": ["At Fe, Ge1 and Ge2, a coarser mesh of k-points may change the gradient by up to a quarter, or by 0.04 × 10²¹ V/m² where it is small.", "Where the asymmetry is near 1, Vzz's sign and axis say little.", "The remaining notes are on the crystal's structure and ground state.", "In its magnetic order, a distortion strains the crystal by up to 0.3% and shifts atoms by up to 0.01 Å, which is averaged out in the structure that is given."]}, "run_times": {"this_property": ["r²SCAN single point with electric field gradients, 2 runs (20 atoms, spin-polarised): 2.1 min (660 k-points) and 2.2 min (350 k-points) on 16 vCPUs."]}}